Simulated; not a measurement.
{"material": "amorphous Ga₀.₆Hf₀.₄O₁.₇ on Si", "family": "amorphous insulators on silicon, germanium and other cubic channels", "design": {"channel": "Si", "host": "Ga", "guest": "Hf", "share": 0.4, "nitrogen": 0}, "what": "one periodic stack of amorphous Ga₀.₆Hf₀.₄O₁.₇ and Si(001), with two interfaces", "formula": "Ga28Hf19O96Si88", "method": "A stack is periodic, with two abrupt interfaces on Si(001), and has no native oxide, interlayer, hydrogen or fixed charge. The insulator has just enough extra anions to take the electrons of the faces' cut bonds. The insulator was melted and quenched between the faces by the learned potential PET-MAD, with every mass set to 25 u, under restraints that keep the channel whole, its back bonds free of anions, the anions apart and the film unpolarised. Then r²SCAN relaxed it for up to about eight steps at one k-point, with the channel's inner planes held, and lined up the two sides by the potentials at their atoms. The insulator's edges are medians over 6 cells of the glass alone, which PET-MAD quenched and r²SCAN relaxed. They are from PBE0 with 1/ε∞ of exact exchange, in one snapshot of PET-MAD's zero-point and 300 K vibrations. The channel's edges are HSE06's at r²SCAN's lattice, with the valence edge raised as spin–orbit coupling raises r²SCAN's. The code is our DFT code, but for the channel's lattice and spin–orbit shift and the glass's ε∞, which are VASP's.", "check_against_measurements": {"summary": "This method failed its check, against internal photoemission from one group on 12 channels and photoemission from seven groups on silicon. Between channels, a change in the insulator's conduction edge over the channel's valence edge was 0.68 eV off (root mean square), where 0.5 was allowed and predicting no change gives 0.70. A change of insulator was 0.69 eV off for electrons, against 0.64, and 0.87 for holes, against 0.92. Without silica, both were about twice as far off as predicting no change. Against internal photoemission, the conduction edges of insulators other than silica lay 0.5 eV too low on silicon, on average, and 0.5 eV too high on germanium. Barriers for holes were 0.7 eV too high on average, and Al₂O₃'s and HfO₂'s on silicon 0.9 to 2.3 eV too high. Nine of the alloy channels weren't compared, SiGe among them. The channel's gap, which the barrier for electrons subtracts, is unchecked, as are the density, the permittivity and the bonds.", "properties": {}}, "caveats": ["The potential feels no long-range field, and it sets where the ions near the interface end up, and so the interface's dipole. Melting eight pairs again in r²SCAN moved their mean barriers by up to 0.7 eV, and the standard errors leave that out.", "A stack has a gap if r²SCAN gives it over 0.3 eV at its one k-point. The others are averaged in, and the mean is unsound if they are the majority.", "By our own rule, a cell is partly crystallised if its cations' strongest Bragg peak is over half a perfect crystal's. Glassy ones have 0.15 to 0.4 of it, and some lie between.", "The hybrid's gaps of these glasses can miss those of real films by about 2 eV either way. Silica's is 9.9 eV against a measured 8.9 (Afanas'ev and Stesmans, 2000)."], "this_stack": {"electron_barrier_ev": null, "hole_barrier_ev": null, "r2scan_gap_at_one_k_point_ev": 0.042}, "mean_of_all_stacks": {"electron_barrier_ev": null, "hole_barrier_ev": null, "percent_with_a_gap": 20.0}, "partly_crystallised": false, "strongest_bragg_peak_of_the_cations": 0.24, "mean_atom_of_the_channel_faces": {"bonds_to_insulator_anions": 2.062, "bonds_to_insulator_cations": 0.0, "bonds_along_the_face": 0.0, "share_with_under_four_bonds": 0.0}, "largest_force_left_ev_angstrom": 0.144, "quench_ps": 13.8, "structure_from_learned_potential": {"lattice_angstrom": [[10.88, 0.0, 0.0], [0.0, 10.88, 0.0], [0.0, 0.0, 32.131]], "sites_fractional": [["Si", 0.9854, 0.9885, 0.4198], ["Si", 0.2855, 0.2682, 0.421], ["Si", 0.9875, 0.4741, 0.427], ["Si", 0.2697, 0.7673, 0.4265], ["Si", 0.48, 0.9733, 0.4277], ["Si", 0.7688, 0.2756, 0.4219], ["Si", 0.4915, 0.4768, 0.4219], ["Si", 0.7871, 0.7771, 0.4248], ["Si", 0.1308, 0.3732, 0.3829], ["Si", 0.3837, 0.1177, 0.3814], ["Si", 0.13, 0.8737, 0.3816], ["Si", 0.3774, 0.6249, 0.3834], ["Si", 0.631, 0.3777, 0.3778], ["Si", 0.8717, 0.1276, 0.38], ["Si", 0.6282, 0.8726, 0.3845], ["Si", 0.8866, 0.6258, 0.3836], ["Si", 0.0028, 0.2504, 0.3393], ["Si", 0.2507, 0.0014, 0.339], ["Si", 0.0051, 0.7498, 0.3391], ["Si", 0.2507, 0.5028, 0.3399], ["Si", 0.503, 0.2486, 0.3384], ["Si", 0.746, 0.0002, 0.3394], ["Si", 0.5031, 0.7489, 0.3403], ["Si", 0.7557, 0.5074, 0.3388], ["Si", 0.125, 0.125, 0.2963], ["Si", 0.375, 0.375, 0.2963], ["Si", 0.125, 0.625, 0.2963], ["Si", 0.375, 0.875, 0.2963], ["Si", 0.625, 0.125, 0.2963], ["Si", 0.875, 0.375, 0.2963], ["Si", 0.625, 0.625, 0.2963], ["Si", 0.875, 0.875, 0.2963], ["Si", 0.0, 0.0, 0.2539], ["Si", 0.25, 0.25, 0.2539], ["Si", 0.0, 0.5, 0.2539], ["Si", 0.25, 0.75, 0.2539], ["Si", 0.5, 0.0, 0.2539], ["Si", 0.75, 0.25, 0.2539], ["Si", 0.5, 0.5, 0.2539], ["Si", 0.75, 0.75, 0.2539], ["Si", 0.125, 0.375, 0.2116], ["Si", 0.375, 0.125, 0.2116], ["Si", 0.125, 0.875, 0.2116], ["Si", 0.375, 0.625, 0.2116], ["Si", 0.625, 0.375, 0.2116], ["Si", 0.875, 0.125, 0.2116], ["Si", 0.625, 0.875, 0.2116], ["Si", 0.875, 0.625, 0.2116], ["Si", 0.0, 0.25, 0.1693], ["Si", 0.25, 0.0, 0.1693], ["Si", 0.0, 0.75, 0.1693], ["Si", 0.25, 0.5, 0.1693], ["Si", 0.5, 0.25, 0.1693], ["Si", 0.75, 0.0, 0.1693], ["Si", 0.5, 0.75, 0.1693], ["Si", 0.75, 0.5, 0.1693], ["Si", 0.125, 0.125, 0.127], ["Si", 0.375, 0.375, 0.127], ["Si", 0.125, 0.625, 0.127], ["Si", 0.375, 0.875, 0.127], ["Si", 0.625, 0.125, 0.127], ["Si", 0.875, 0.375, 0.127], ["Si", 0.625, 0.625, 0.127], ["Si", 0.875, 0.875, 0.127], ["Si", 0.0012, 0.9981, 0.0853], ["Si", 0.2487, 0.249, 0.0828], ["Si", 0.0031, 0.4983, 0.084], ["Si", 0.2459, 0.7512, 0.085], ["Si", 0.4972, 0.0069, 0.0826], ["Si", 0.7425, 0.2556, 0.0857], ["Si", 0.4994, 0.5024, 0.0829], ["Si", 0.75, 0.7492, 0.0835], ["Si", 0.1267, 0.3739, 0.0397], ["Si", 0.3653, 0.1261, 0.0363], ["Si", 0.1181, 0.8702, 0.0413], ["Si", 0.3654, 0.6254, 0.0423], ["Si", 0.6236, 0.3761, 0.039], ["Si", 0.8725, 0.1284, 0.049], ["Si", 0.6303, 0.8833, 0.0426], ["Si", 0.8762, 0.6207, 0.0416], ["Si", 0.9857, 0.2478, 0.0027], ["Si", 0.26, 0.9645, 0.9958], ["Si", 0.0145, 0.7259, 0.9968], ["Si", 0.2344, 0.5129, 0.9949], ["Si", 0.4627, 0.2874, 0.9978], ["Si", 0.7538, 0.0206, 0.0011], ["Si", 0.48, 0.7733, 0.006], ["Si", 0.789, 0.4656, 0.9989], ["O", 0.4284, 0.0211, 0.5792], ["Ga", 0.6636, 0.9227, 0.6767], ["Hf", 0.1832, 0.3514, 0.5947], ["Ga", 0.8651, 0.7477, 0.9039], ["O", 0.9911, 0.7366, 0.6526], ["O", 0.8078, 0.6628, 0.6069], ["O", 0.3879, 0.049, 0.8816], ["O", 0.3735, 0.429, 0.6946], ["Ga", 0.9507, 0.4005, 0.5211], ["Ga", 0.3511, 0.3191, 0.509], ["O", 0.8766, 0.3751, 0.4363], ["O", 0.7214, 0.0924, 0.5378], ["O", 0.4961, 0.9769, 0.6704], ["O", 0.0601, 0.5608, 0.7249], ["O", 0.9762, 0.778, 0.9504], ["Ga", 0.1341, 0.036, 0.8175], ["O", 0.274, 0.382, 0.7694], ["O", 0.8038, 0.4717, 0.5236], ["O", 0.1176, 0.6196, 0.9923], ["O", 0.7293, 0.0662, 0.7059], ["O", 0.7535, 0.9338, 0.6263], ["O", 0.2047, 0.7308, 0.895], ["O", 0.9766, 0.238, 0.5256], ["O", 0.1038, 0.5636, 0.825], ["Hf", 0.1186, 0.1396, 0.5076], ["O", 0.3795, 0.2929, 0.6135], ["Ga", 0.3253, 0.8469, 0.7708], ["O", 0.6566, 0.1107, 0.9782], ["O", 0.4861, 0.9035, 0.7582], ["Ga", 0.5323, 0.9726, 0.8636], ["O", 0.1008, 0.2292, 0.6266], ["O", 0.6362, 0.7267, 0.8067], ["Ga", 0.6376, 0.1897, 0.9295], ["O", 0.7347, 0.471, 0.8472], ["Hf", 0.9368, 0.4797, 0.8286], ["O", 0.0347, 0.8629, 0.7344], ["Ga", 0.9127, 0.4605, 0.7337], ["O", 0.2333, 0.5057, 0.9422], ["O", 0.2185, 0.6737, 0.6802], ["O", 0.857, 0.9756, 0.9692], ["O", 0.8324, 0.5613, 0.6905], ["O", 0.2872, 0.6893, 0.7721], ["O", 0.5224, 0.5324, 0.9067], ["O", 0.6946, 0.2386, 0.4623], ["O", 0.0779, 0.4658, 0.5541], ["O", 0.7086, 0.6878, 0.8974], ["Ga", 0.5462, 0.7043, 0.913], ["Hf", 0.1907, 0.4776, 0.6858], ["O", 0.4931, 0.2432, 0.528], ["O", 0.0501, 0.0654, 0.4559], ["O", 0.8842, 0.3521, 0.9881], ["Hf", 0.0025, 0.9998, 0.9306], ["O", 0.7744, 0.832, 0.7188], ["O", 0.8114, 0.2211, 0.8276], ["O", 0.6196, 0.1749, 0.6131], ["O", 0.2825, 0.9383, 0.7206], ["Ga", 0.9194, 0.5774, 0.6419], ["O", 0.2352, 0.2501, 0.5458], ["Ga", 0.4719, 0.1789, 0.5838], ["O", 0.3142, 0.482, 0.5165], ["O", 0.0019, 0.3678, 0.783], ["O", 0.0385, 0.1593, 0.9664], ["O", 0.6532, 0.0997, 0.8795], ["Ga", 0.0861, 0.2489, 0.8866], ["Hf", 0.842, 0.0506, 0.8448], ["O", 0.2112, 0.7016, 0.4671], ["Hf", 0.6806, 0.5845, 0.5029], ["Ga", 0.4329, 0.0292, 0.7216], ["Ga", 0.8806, 0.8186, 0.6167], ["Ga", 0.6027, 0.8877, 0.8007], ["Ga", 0.136, 0.2816, 0.7633], ["O", 0.97, 0.0141, 0.8005], ["O", 0.8351, 0.5417, 0.7781], ["O", 0.2932, 0.4956, 0.8661], ["Ga", 0.9938, 0.2354, 0.6717], ["O", 0.6016, 0.6665, 0.5482], ["O", 0.8694, 0.3112, 0.7092], ["O", 0.1207, 0.3137, 0.7059], ["O", 0.1968, 0.9641, 0.9489], ["O", 0.114, 0.9803, 0.876], ["O", 0.5557, 0.52, 0.4645], ["Ga", 0.4779, 0.3802, 0.6504], ["O", 0.2643, 0.5046, 0.6236], ["O", 0.3693, 0.403, 0.9861], ["O", 0.3735, 0.8708, 0.4389], ["O", 0.8748, 0.9103, 0.8874], ["O", 0.5648, 0.4997, 0.6247], ["O", 0.1777, 0.1964, 0.8377], ["Ga", 0.7323, 0.2328, 0.6846], ["Ga", 0.33, 0.1964, 0.8649], ["Ga", 0.0693, 0.7234, 0.705], ["O", 0.7473, 0.9789, 0.7924], ["O", 0.0424, 0.4656, 0.643], ["O", 0.165, 0.1149, 0.7645], ["Ga", 0.13, 0.0074, 0.7217], ["O", 0.1671, 0.99, 0.5335], ["O", 0.2634, 0.9182, 0.8193], ["Hf", 0.3817, 0.4078, 0.9155], ["O", 0.5836, 0.3115, 0.6914], ["O", 0.3922, 0.3687, 0.4372], ["O", 0.8453, 0.2102, 0.6389], ["O", 0.9664, 0.9196, 0.5842], ["Hf", 0.655, 0.2926, 0.8425], ["O", 0.2504, 0.2274, 0.4689], ["O", 0.0369, 0.5017, 0.4752], ["O", 0.7489, 0.715, 0.4684], ["O", 0.2321, 0.8827, 0.6228], ["O", 0.4895, 0.2606, 0.9476], ["O", 0.6091, 0.5696, 0.7325], ["O", 0.4574, 0.8317, 0.8932], ["O", 0.5294, 0.032, 0.4696], ["O", 0.9541, 0.139, 0.8907], ["Hf", 0.7695, 0.098, 0.5951], ["Hf", 0.6429, 0.5564, 0.7921], ["Hf", 0.6075, 0.6604, 0.6092], ["O", 0.4626, 0.5022, 0.7951], ["Hf", 0.1303, 0.5697, 0.8902], ["O", 0.4296, 0.1783, 0.7446], ["Ga", 0.1297, 0.8933, 0.5755], ["O", 0.989, 0.0767, 0.7011], ["O", 0.4359, 0.7526, 0.6138], ["O", 0.0212, 0.3995, 0.8808], ["Ga", 0.7118, 0.6709, 0.7059], ["Hf", 0.2653, 0.6904, 0.6199], ["O", 0.5474, 0.7061, 0.9688], ["O", 0.7632, 0.5342, 0.9564], ["O", 0.378, 0.8735, 0.9891], ["O", 0.699, 0.3282, 0.9056], ["Ga", 0.4029, 0.9266, 0.6227], ["Ga", 0.6985, 0.5048, 0.9053], ["O", 0.1735, 0.7141, 0.564], ["Hf", 0.866, 0.9754, 0.7424], ["Hf", 0.174, 0.5876, 0.515], ["Ga", 0.6133, 0.1454, 0.4996], ["O", 0.2453, 0.2683, 0.9102], ["O", 0.8868, 0.8847, 0.4363], ["O", 0.6304, 0.7537, 0.6641], ["O", 0.9466, 0.6207, 0.879], ["Hf", 0.4695, 0.3536, 0.7457], ["O", 0.4639, 0.2977, 0.8631], ["Hf", 0.2703, 0.8939, 0.8882], ["Hf", 0.2839, 0.5365, 0.8036], ["O", 0.6215, 0.3423, 0.7835]]}, "structure_after_r2scan": {"lattice_angstrom": [[10.88, 0.0, 0.0], [0.0, 10.88, 0.0], [0.0, 0.0, 32.131]], "sites_fractional": [["Si", 0.9862, 0.9884, 0.4198], ["Si", 0.2839, 0.2688, 0.4217], ["Si", 0.9856, 0.4748, 0.4267], ["Si", 0.2694, 0.7662, 0.4269], ["Si", 0.4787, 0.9737, 0.4274], ["Si", 0.7666, 0.2754, 0.4234], ["Si", 0.4906, 0.4778, 0.4223], ["Si", 0.7857, 0.7793, 0.4253], ["Si", 0.1296, 0.3734, 0.3831], ["Si", 0.3814, 0.1181, 0.3816], ["Si", 0.1297, 0.8722, 0.3814], ["Si", 0.3772, 0.625, 0.3831], ["Si", 0.63, 0.3774, 0.3781], ["Si", 0.8704, 0.128, 0.3805], ["Si", 0.6275, 0.8734, 0.3843], ["Si", 0.8842, 0.6267, 0.384], ["Si", 0.0015, 0.2502, 0.3396], ["Si", 0.2502, 0.0006, 0.3392], ["Si", 0.0039, 0.7492, 0.3393], ["Si", 0.2505, 0.5022, 0.34], ["Si", 0.5021, 0.2481, 0.3388], ["Si", 0.7461, 0.0004, 0.3396], ["Si", 0.503, 0.7495, 0.3404], ["Si", 0.7552, 0.5068, 0.3392], ["Si", 0.125, 0.125, 0.2963], ["Si", 0.375, 0.375, 0.2963], ["Si", 0.125, 0.625, 0.2963], ["Si", 0.375, 0.875, 0.2963], ["Si", 0.625, 0.125, 0.2963], ["Si", 0.875, 0.375, 0.2963], ["Si", 0.625, 0.625, 0.2963], ["Si", 0.875, 0.875, 0.2963], ["Si", 0.0, 0.0, 0.2539], ["Si", 0.25, 0.25, 0.2539], ["Si", 0.0, 0.5, 0.2539], ["Si", 0.25, 0.75, 0.2539], ["Si", 0.5, 0.0, 0.2539], ["Si", 0.75, 0.25, 0.2539], ["Si", 0.5, 0.5, 0.2539], ["Si", 0.75, 0.75, 0.2539], ["Si", 0.125, 0.375, 0.2116], ["Si", 0.375, 0.125, 0.2116], ["Si", 0.125, 0.875, 0.2116], ["Si", 0.375, 0.625, 0.2116], ["Si", 0.625, 0.375, 0.2116], ["Si", 0.875, 0.125, 0.2116], ["Si", 0.625, 0.875, 0.2116], ["Si", 0.875, 0.625, 0.2116], ["Si", 0.0, 0.25, 0.1693], ["Si", 0.25, 0.0, 0.1693], ["Si", 0.0, 0.75, 0.1693], ["Si", 0.25, 0.5, 0.1693], ["Si", 0.5, 0.25, 0.1693], ["Si", 0.75, 0.0, 0.1693], ["Si", 0.5, 0.75, 0.1693], ["Si", 0.75, 0.5, 0.1693], ["Si", 0.125, 0.125, 0.127], ["Si", 0.375, 0.375, 0.127], ["Si", 0.125, 0.625, 0.127], ["Si", 0.375, 0.875, 0.127], ["Si", 0.625, 0.125, 0.127], ["Si", 0.875, 0.375, 0.127], ["Si", 0.625, 0.625, 0.127], ["Si", 0.875, 0.875, 0.127], ["Si", 0.9998, 0.9994, 0.0852], ["Si", 0.2476, 0.2489, 0.0831], ["Si", 0.0013, 0.4995, 0.0842], ["Si", 0.2452, 0.7511, 0.0847], ["Si", 0.4953, 0.0076, 0.0835], ["Si", 0.7432, 0.2557, 0.0857], ["Si", 0.4988, 0.5026, 0.083], ["Si", 0.7493, 0.7492, 0.0843], ["Si", 0.1244, 0.3737, 0.0405], ["Si", 0.3618, 0.1228, 0.0367], ["Si", 0.1139, 0.8691, 0.0412], ["Si", 0.3653, 0.6249, 0.0419], ["Si", 0.6224, 0.3753, 0.0392], ["Si", 0.8728, 0.1296, 0.0479], ["Si", 0.6272, 0.882, 0.0447], ["Si", 0.8728, 0.6214, 0.0418], ["Si", 0.9854, 0.2505, 0.0016], ["Si", 0.2575, 0.96, 0.9961], ["Si", 0.0115, 0.7233, 0.9966], ["Si", 0.2314, 0.5113, 0.996], ["Si", 0.4594, 0.2846, 1.0], ["Si", 0.7513, 0.0144, 0.0036], ["Si", 0.4804, 0.7744, 0.0067], ["Si", 0.7862, 0.4663, 0.9997], ["O", 0.4095, 0.0147, 0.5813], ["Ga", 0.6496, 0.9089, 0.6806], ["Hf", 0.1738, 0.3486, 0.5965], ["Ga", 0.8565, 0.733, 0.9018], ["O", 0.9833, 0.7289, 0.6563], ["O", 0.7972, 0.6527, 0.6119], ["O", 0.3807, 0.0365, 0.8845], ["O", 0.3689, 0.4249, 0.6948], ["Ga", 0.9468, 0.4043, 0.5202], ["Ga", 0.3459, 0.3172, 0.5114], ["O", 0.8759, 0.3745, 0.436], ["O", 0.7174, 0.0845, 0.5387], ["O", 0.4841, 0.9672, 0.6729], ["O", 0.0527, 0.5488, 0.7276], ["O", 0.9728, 0.7698, 0.949], ["Ga", 0.1238, 0.0307, 0.8221], ["O", 0.2661, 0.3774, 0.7678], ["O", 0.803, 0.4821, 0.5224], ["O", 0.1181, 0.6207, 0.9934], ["O", 0.7204, 0.0559, 0.7071], ["O", 0.7332, 0.9161, 0.6285], ["O", 0.1964, 0.7135, 0.8916], ["O", 0.971, 0.2417, 0.5213], ["O", 0.0913, 0.5209, 0.8266], ["Hf", 0.1132, 0.14, 0.5082], ["O", 0.3693, 0.2887, 0.6139], ["Ga", 0.3164, 0.8379, 0.7737], ["O", 0.6523, 0.0934, 0.9771], ["O", 0.4759, 0.8986, 0.7609], ["Ga", 0.5217, 0.9612, 0.8654], ["O", 0.0877, 0.2233, 0.6255], ["O", 0.6381, 0.7205, 0.7999], ["Ga", 0.6305, 0.1823, 0.9312], ["O", 0.7147, 0.4595, 0.8497], ["Hf", 0.9214, 0.4269, 0.832], ["O", 0.022, 0.8536, 0.7379], ["Ga", 0.9053, 0.4469, 0.7367], ["O", 0.225, 0.498, 0.9437], ["O", 0.2089, 0.6668, 0.6832], ["O", 0.8592, 0.9649, 0.9739], ["O", 0.8267, 0.556, 0.6954], ["O", 0.2749, 0.6807, 0.777], ["O", 0.5152, 0.5256, 0.9117], ["O", 0.6923, 0.2402, 0.4639], ["O", 0.0742, 0.4638, 0.5541], ["O", 0.6984, 0.6777, 0.8946], ["Ga", 0.5415, 0.6968, 0.915], ["Hf", 0.1844, 0.4701, 0.6884], ["O", 0.4859, 0.2357, 0.5292], ["O", 0.0558, 0.065, 0.4547], ["O", 0.8827, 0.3545, 0.9884], ["Hf", 0.9926, 0.9775, 0.9312], ["O", 0.7613, 0.823, 0.7217], ["O", 0.8179, 0.2354, 0.834], ["O", 0.6069, 0.1622, 0.6134], ["O", 0.2713, 0.9278, 0.7234], ["Ga", 0.9114, 0.5691, 0.6465], ["O", 0.2275, 0.2489, 0.5467], ["Ga", 0.4591, 0.1711, 0.585], ["O", 0.3103, 0.481, 0.517], ["O", 0.9922, 0.3424, 0.7811], ["O", 0.0374, 0.1707, 0.9619], ["O", 0.6465, 0.0951, 0.8787], ["Ga", 0.0777, 0.2333, 0.9023], ["Hf", 0.8345, 0.0515, 0.8478], ["O", 0.2112, 0.7011, 0.4676], ["Hf", 0.6751, 0.5918, 0.5042], ["Ga", 0.4202, 0.0219, 0.724], ["Ga", 0.8688, 0.8088, 0.6216], ["Ga", 0.5974, 0.8807, 0.8024], ["Ga", 0.1331, 0.2704, 0.7621], ["O", 0.9598, 0.0131, 0.8028], ["O", 0.8258, 0.5128, 0.7828], ["O", 0.2872, 0.4823, 0.8681], ["Ga", 0.9857, 0.2227, 0.6722], ["O", 0.5998, 0.6698, 0.551], ["O", 0.8619, 0.3045, 0.7072], ["O", 0.1175, 0.3008, 0.7048], ["O", 0.1893, 0.9556, 0.9497], ["O", 0.0995, 0.9565, 0.8771], ["O", 0.5534, 0.5226, 0.465], ["Ga", 0.4707, 0.3734, 0.651], ["O", 0.2561, 0.501, 0.6252], ["O", 0.3676, 0.4018, 0.9882], ["O", 0.3725, 0.8707, 0.4385], ["O", 0.8599, 0.8997, 0.888], ["O", 0.5563, 0.4908, 0.6237], ["O", 0.1644, 0.1826, 0.8467], ["Ga", 0.7245, 0.2212, 0.6853], ["Ga", 0.3192, 0.1853, 0.8705], ["Ga", 0.0607, 0.7135, 0.7093], ["O", 0.7356, 0.9823, 0.7945], ["O", 0.0371, 0.4605, 0.6443], ["O", 0.1615, 0.1058, 0.7685], ["Ga", 0.119, 0.9973, 0.7266], ["O", 0.1455, 0.99, 0.5365], ["O", 0.2553, 0.9117, 0.8215], ["Hf", 0.3741, 0.4009, 0.9185], ["O", 0.5772, 0.3023, 0.691], ["O", 0.3907, 0.37, 0.4359], ["O", 0.8361, 0.1902, 0.6397], ["O", 0.9516, 0.9122, 0.5888], ["Hf", 0.6409, 0.2831, 0.8455], ["O", 0.2497, 0.2278, 0.4697], ["O", 0.0354, 0.5041, 0.4747], ["O", 0.7433, 0.7207, 0.4689], ["O", 0.219, 0.8779, 0.6255], ["O", 0.4852, 0.2539, 0.9502], ["O", 0.6039, 0.5406, 0.7344], ["O", 0.4489, 0.8174, 0.8924], ["O", 0.53, 0.0316, 0.4691], ["O", 0.9445, 0.1207, 0.8936], ["Hf", 0.7556, 0.0806, 0.5972], ["Hf", 0.6363, 0.5452, 0.7948], ["Hf", 0.5979, 0.6543, 0.6122], ["O", 0.4551, 0.4921, 0.7974], ["Hf", 0.1159, 0.5515, 0.8902], ["O", 0.4193, 0.1745, 0.7437], ["Ga", 0.1156, 0.8904, 0.5785], ["O", 0.9813, 0.0684, 0.7041], ["O", 0.4242, 0.7456, 0.616], ["O", 0.0113, 0.3797, 0.8879], ["Ga", 0.6986, 0.6579, 0.7106], ["Hf", 0.2525, 0.6861, 0.6226], ["O", 0.5597, 0.7181, 0.9699], ["O", 0.7616, 0.5358, 0.9568], ["O", 0.3763, 0.8706, 0.9881], ["O", 0.6928, 0.3207, 0.9087], ["Ga", 0.3906, 0.9196, 0.6252], ["Ga", 0.6899, 0.4968, 0.9077], ["O", 0.1648, 0.7115, 0.5653], ["Hf", 0.8545, 0.9678, 0.745], ["Hf", 0.1706, 0.5878, 0.5158], ["Ga", 0.6115, 0.1433, 0.5009], ["O", 0.2451, 0.2582, 0.9169], ["O", 0.8867, 0.886, 0.4365], ["O", 0.6125, 0.7383, 0.6694], ["O", 0.9359, 0.6025, 0.8789], ["Hf", 0.4652, 0.3491, 0.7463], ["O", 0.4549, 0.2866, 0.8663], ["Hf", 0.2602, 0.8775, 0.8888], ["Hf", 0.2734, 0.5232, 0.8064], ["O", 0.6107, 0.3238, 0.7862]]}, "definitions": "The barrier for holes is the channel's valence edge less the insulator's, and that for electrons is the insulator's conduction edge less the channel's. By our own rule, the glass's valence edge passes over one filled level for every 20 anions, which in oxides usually puts it 0.2 to 0.7 eV under the highest, and with nitrogen can put it further. Its conduction edge passes over up to as many empty levels that are spread over fewer than ten atoms.", "notes_on_the_results": {"why_null": "Most of this design's stacks have no gap, so charge can cross their interfaces and pin the line-up. The mean barriers are left null, as are those of each stack with no gap."}, "run_times": ["r²SCAN and HSE06 on the channel's crystal in our DFT code (8 atoms): 26 s on 16 vCPUs (Intel Xeon).", "melt, quench and vibrations of the glass with PET-MAD, 6 runs (108 atoms): 5,828 to 6,264 s each on 4 vCPUs (AMD EPYC).", "r²SCAN relaxation of the glass in our DFT code, 6 runs (108 atoms): 236 to 1,474 s each on 16 vCPUs (AMD EPYC, Intel Xeon).", "levels of the glass in our DFT code, once with HSE06 and twice with dielectric-dependent PBE0, 6 runs (108 atoms): 441 to 980 s each on 16 vCPUs (AMD EPYC, Intel Xeon).", "melt and quench of the insulator on the channel with PET-MAD, 10 runs (231 atoms): 1,062 to 1,667 s each on 16 vCPUs (AMD EPYC).", "r²SCAN relaxation of the stack in our DFT code, 10 runs (231 atoms): 153 to 307 s each on 16 vCPUs (AMD EPYC, Intel Xeon)."]}